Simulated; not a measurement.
{"series": "Knocking B off a free monolayer of h-BN, from atom 0", "what_changes": "the kick's angle from the normal, at one azimuth", "about": "These values are gathered from the members' own records, and the series may have further members that aren't given here. A pair of members is compared in the methods that have both. The methods disagree on it if two put it in opposite orders, each by more than any stated margin, and it's otherwise too close to tell if one is within that margin. Signs are counted likewise. A percentage is null where the mean size is within the margin. Agreement between methods doesn't show that they're right.", "quantities": [{"quantity": "the least kick that takes it off, in eV", "methods_and_checks": ["Molecular dynamics in r²SCAN in VASP, on few k-points, with each threshold found to within 3%. Where surfaces are compared, each has one site, chosen for its few bonds to the host, and beside a foreign atom if any is. It needn't be the easiest site. A group's atoms all get the same velocity, and the threshold for a recoil of just one of them could be quite different. A sample was searched again in other functionals. Three thresholds in r²SCAN were checked against electron-beam damage. A threshold's largest part is the energy to free an atom, which was checked by 24 elements' cohesive energies, without zero-point or spin–orbit terms. In r²SCAN those are a mean of 0.36 eV (6%) off, and the differences between elements 0.51 eV (25%), of which 94% have the right sign. Those differences miss the mark of 20% that was set beforehand. The three thresholds meet theirs, which counts as a pass for a compound's bare sheet, though only one of them is such a sheet."], "members": [{"member": "0°", "r²SCAN": 19.7}, {"member": "25°", "r²SCAN": 20.7}, {"member": "50°", "note": "It probably has to squeeze past another atom.", "r²SCAN": 19.9}]}, {"quantity": "the frozen removal energy, in eV", "methods_and_checks": ["In VASP, on few k-points. The energy to take the kicked atoms far away with every atom frozen, theirs and the slab's, as single points on the r²SCAN structure. The slab and the free atoms are each neutral, and each the lowest that a few starting spins led to. The other methods start from r²SCAN's electronic states, and only rVV10 has long-range dispersion. Nothing relaxes, so it's more than a desorption energy. It can't be measured."], "members": [{"member": "0°", "r²SCAN": 16.9, "r²SCAN+rVV10": 16.97, "PBEsol": 17.41, "RPBE": 15.95, "HSE06": 17.37}, {"member": "25°", "r²SCAN": 16.9, "r²SCAN+rVV10": 16.97, "PBEsol": 17.41, "RPBE": 15.95, "HSE06": 17.37}, {"member": "50°", "r²SCAN": 16.9, "r²SCAN+rVV10": 16.97, "PBEsol": 17.41, "RPBE": 15.95, "HSE06": 17.37}], "agreement": {"margin": 0.1, "all methods": {"on_each_member's_sign": {"agree": 3, "disagree": 0}, "on_each_pair's_order": {"agree": 0, "disagree": 0, "too_close_to_tell": 3}}, "r²SCAN+rVV10 against r²SCAN": {"on_each_member's_sign": {"agree": 3, "disagree": 0}, "on_each_pair's_order": {"agree": 0, "disagree": 0, "too_close_to_tell": 3}, "mean_difference": 0.07, "mean_absolute_difference_as_percent_of_the_mean_size": 0.4, "mean_absolute_difference_in_changes_between_members_as_percent_of_their_mean_size": null}, "PBEsol against r²SCAN": {"on_each_member's_sign": {"agree": 3, "disagree": 0}, "on_each_pair's_order": {"agree": 0, "disagree": 0, "too_close_to_tell": 3}, "mean_difference": 0.51, "mean_absolute_difference_as_percent_of_the_mean_size": 3.0, "mean_absolute_difference_in_changes_between_members_as_percent_of_their_mean_size": null}, "RPBE against r²SCAN": {"on_each_member's_sign": {"agree": 3, "disagree": 0}, "on_each_pair's_order": {"agree": 0, "disagree": 0, "too_close_to_tell": 3}, "mean_difference": -0.95, "mean_absolute_difference_as_percent_of_the_mean_size": 5.6, "mean_absolute_difference_in_changes_between_members_as_percent_of_their_mean_size": null}, "HSE06 against r²SCAN": {"on_each_member's_sign": {"agree": 3, "disagree": 0}, "on_each_pair's_order": {"agree": 0, "disagree": 0, "too_close_to_tell": 3}, "mean_difference": 0.47, "mean_absolute_difference_as_percent_of_the_mean_size": 2.8, "mean_absolute_difference_in_changes_between_members_as_percent_of_their_mean_size": null}}}]}